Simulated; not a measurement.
{"formula": "LuAg2", "space_group": "I4/mmm", "property": "relaxed structure and ground state", "method": {"name": "PBE0", "program": "dft", "in_general": "The crystal is relaxed with density functional theory in a plane-wave PAW code, using PBE0, a hybrid functional with a quarter of exact exchange, with spin. DFT starts from a learned potential's guess (PET-MAD or PET-OMat) where that lies near the starting structure, and from the starting structure too where the guess goes far. A few collinear magnetic orders are tried wherever a moment survives, and the relaxation keeps the starting symmetry unless such an order lowers it. All this is at 0 K, for perfectly ordered crystals, without zero-point energy, spin–orbit coupling, a Hubbard U or long-range dispersion forces. Here r²SCAN relaxes each crystal first and searches its magnetic orders. PBE0 then relaxes it again on a coarser k-mesh, and its energy is corrected to the usual mesh by the change that r²SCAN shows between the two. In HSE06, where we tested it, that leaves an error of about 2 meV per atom in an insulator, and up to 20 in a metal. Where both functionals give a crystal no moments and a gap of over 0.15 eV, and r²SCAN shows that the coarser mesh displaces its structure, that is corrected in the same way."}, "notes": ["PBE0 began from r²SCAN's result, and ran on a coarser k-mesh. Its energy is corrected to the usual mesh by the change that r²SCAN shows between the two, which in a metal leaves it uncertain by 5 to 20 meV per atom."], "structure": {"cell": {"a": 3.652, "c": 9.267}, "sites": [["Lu", "2a", 0, 0, 0], ["Ag", "4e", 0, 0, 0.3294]], "relaxed_in": "PBE0", "starting_structure": "a calculated one from the Materials Project", "before_relaxation": {"space_group": "I4/mmm", "cell": {"a": 3.638, "c": 9.055}, "sites": [["Lu", "2a", 0, 0, 0], ["Ag", "4e", 0, 0, 0.3316]]}}, "values": {"volume_Å3_per_atom": 20.6, "density_g_per_cm3": 10.5, "formation_energy_eV_per_atom": -0.315, "band_gap_eV": 0.0, "magnetic_order": "none"}, "notes_on_the_results": {"notes": ["Relaxed LuAg₂: space group I4/mmm, 3 atoms in the primitive cell, 20.60 Å³ per atom, 10.50 g/cm³", "Neighbours: Lu has 10 Ag (8 at 3.03 and 2 at 3.05 Å). Ag has 5 Ag (4 at 2.97 and 1 at 3.16 Å) and 5 Lu (4 at 3.03 and 1 at 3.05 Å). The shortest Lu–Lu distance is 3.65 Å.", "Formation energy: −0.315 eV per atom, from hcp Lu (space group P6_3/mmc, ferromagnetic in the lowest state that our search found in PBE0, unlike the real metal) and fcc Ag (space group Fm-3m).", "Magnetism: no moments. No lower state with moments came from a search in r²SCAN.", "r²SCAN had relaxed the crystal to 20.06 Å³ per atom.", "Band gap (PBE0): none, so it is a metal."]}, "run_times": {"this_calculation": ["r²SCAN single point, 6 runs (3 atoms): from 5 s (512 k-points, light settings) to 19 s (3,888 k-points) on 4 vCPUs (AMD EPYC), summing to 54 s.", "r²SCAN relaxation (3 atoms, 600 k-points, 4 steps): 9 s on 4 vCPUs (AMD EPYC).", "r²SCAN relaxation (3 atoms, 3,888 k-points, 5 steps): 12 s on 16 vCPUs (AMD EPYC).", "PBE0 relaxation (3 atoms, 432 k-points, 5 steps): 2.2 min on 16 vCPUs (AMD EPYC).", "Together these used 43 vCPU-minutes."]}}